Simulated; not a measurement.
{"formula": "ZnCr2O4", "space_group": "Fd-3m", "property": "the elastic constants, and the bulk, shear and Young's moduli", "method": {"name": "small strains, starting from the crystal as relaxed in r²SCAN+D3", "program": "our DFT code", "run_in": "r²SCAN+D3", "as_run": ["Our DFT code strained the relaxed crystal, in r²SCAN+D3."], "in_general": "The cell is strained slightly along each independent direction, its atoms are relaxed, and the elastic constants are read from the stresses, in the ground state's own method and magnetic order. The moduli are Hill's means for a dense polycrystal at 0 K. They say how a perfect crystal gives at first, and nothing of when it yields or breaks. Our DFT code, VASP or ABINIT gives the forces and stresses, and our own scripts fit the constants to them. Outside our DFT code they also relax the atoms, and they correct VASP's stress for its cutoff."}, "notes": ["Our DFT code strained the relaxed crystal, in r²SCAN+D3."], "values": {"bulk_modulus_in_GPa": 204, "shear_modulus_in_GPa": 76, "Young's_modulus_in_GPa": 202}, "structure": {"origin_choice": 2, "cell": {"a": 8.294}, "sites": [["Zn", "8a", 0.125, 0.125, 0.125], ["Cr", "16d", 0.5, 0.5, 0.5], ["O", "32e", 0.261, 0.261, 0.261]], "relaxed_in": "r²SCAN+D3", "starting_structure": "a measured one from the Crystallography Open Database"}, "notes_on_the_results": {"notes": ["Elastic constants in GPa (atoms relaxed under strains of about 1%, averaged over magnetic domains): C₁₁ = 282, C₁₂ = 165, C₄₄ = 89.5.", "A polycrystal, by Hill's mean: bulk modulus 204 GPa, shear modulus 75.5 GPa, Young's modulus 202 GPa, Poisson's ratio 0.34."]}, "run_times": {"this_calculation": ["Our DFT code, r²SCAN+D3 relaxation in a fixed cell for the elastic constants, 5 runs (28 atoms, 64 k-points, spin-polarised): from 28 s (1 step) to 6.7 min (5 steps) on 16 vCPUs (Intel Xeon), summing to 23 min."]}}